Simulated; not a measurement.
{"formula": "Zr3TiO8", "space_group": "I-42m", "property": "piezoelectric response", "method": {"name": "r²SCAN, from the Berry phases and stresses of strained cells, the Born charges and the vibrations at Γ, at 0 K", "program": "dft", "known_error": "In our tests of r²SCAN on three crystals like wurtzite, d₃₃ was 2 to 20% from the measured one, and a soft crystal's coefficients, or those whose electrons' and atoms' parts largely cancel, can be much further off."}, "notes": ["The coefficients are the independent ones of one domain, in Voigt's notation, with x along a and y in the plane of a and b. e is for a held strain, and d for a free crystal.", "The remaining notes are on the crystal's structure and ground state.", "In a wide-gap oxide of Ti, V, Nb, Ta, Mo or W, the gap in r²SCAN is typically 0 to 15% below the measured edge of absorption, by our tests."], "structure": {"cell": {"a": 5.041, "c": 10.462}, "sites": [["Zr", "2a", 0, 0, 0], ["Zr", "4d", 0, 0.5, 0.25], ["Ti", "2b", 0, 0, 0.5], ["O", "8i", 0.2073, 0.2073, 0.1572], ["O", "8i", 0.2222, 0.2222, 0.4085]], "relaxed_in": "r²SCAN", "starting_structure": "a calculated one from the Materials Project"}, "values": {"largest_longitudinal_e_C_per_m2": null, "largest_longitudinal_d_pC_per_N": null, "largest_shear_d_pC_per_N": null, "size_of_hydrostatic_d_pC_per_N": null, "largest_longitudinal_g_mV_m_per_N": null, "largest_thickness_coupling_k2_percent": null, "largest_shear_thickness_coupling_k2_percent": null, "largest_clamped_film_e31f_C_per_m2": null, "largest_harvesting_figure_GPa": null, "e_C_per_m2": null, "d_pC_per_N": null}, "ground_state": {"method": "r²SCAN", "program": "dft", "energy_above_hull_meV_per_atom": 22, "magnetic_order": "none"}, "notes_on_the_results": {"notes": ["No reliable coefficients were found. With the atoms free, the lowest eigenvalue of the elastic constants, which counts a shear's constant twice, is −13.9 GPa, and still −6.4 GPa with the vibrations and strains stiffened by their likely error, so in this method the structure is mechanically unstable. The lowest eigenvalue belongs to the strain ε₆, with x along a and y in the plane of a and b. What the strained cells gave in r²SCAN follows. Those numbers are for a cell that is held in this shape, and don't count as results. Elastic constants, with the atoms free and no field: C₁₁ = 407, C₁₂ = 170, C₁₃ = 96.8, C₃₃ = 314, C₄₄ = 21.0 and C₆₆ = −7.0 GPa. Piezoelectric stress coefficients, with x along a and y in the plane of a and b: e₁₄ = 1.90 and e₃₆ = −0.09 C/m²."]}, "run_times": {"this_property": ["r²SCAN DFPT Γ-point phonons, permittivity and Born charges with their ground state (12 atoms, 75 k-points, further k-points of its own for the field's response): 16 s on 16 vCPUs (Intel Xeon).", "r²SCAN single point with Berry-phase polarisation, 5 runs (12 atoms, 5×5×5 k-mesh): 16 to 27 s each on 4 vCPUs (AMD EPYC), summing to 1.9 min.", "Together these used 12 vCPU-minutes."]}}